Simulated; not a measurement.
{"formula": "BaPb2SnBr8", "space_group": "P2/m", "property": "relaxed structure and formation energy", "method": {"name": "r²SCAN+rVV10", "program": "dft"}, "notes": ["A learned potential took the relaxation's first steps, and DFT finished it. No distortion of lower symmetry was looked for, except any that an order of spins or orbitals brings, so the crystal may be unstable against one.", "The values with spin–orbit coupling rest on a further run, with no atom moved. All the others leave it out. In our tests on four compounds of Pb, formation energies lay 0.12 eV per atom below measured enthalpies on average without the coupling, and 0.03 below with it.", "The hull is built from a list of measured and predicted phases of these elements, in the same method. Most of those were relaxed by a learned potential and then loosely by DFT, which in a few left the potential's cell as it was.", "Without spin–orbit coupling, which lowers free atoms of Tl, Pb, Bi and Po, the cohesive energy is too high.", "A label such as Br1 counts that element's sites, in the structure's order.", "The formation energy is relative to bcc Ba, fcc Pb, grey Sn and solid Br₂.", "Our list of phases has no other structure of this formula, so none was compared.", "Without spin–orbit coupling, the gap in r²SCAN+rVV10 of a halide of Tl or Pb is typically about 10% too narrow.", "With spin–orbit coupling a gap in r²SCAN+rVV10 is usually too narrow, so it needn't be nearer the real one than the gap without."], "values": {"formation_energy_eV_per_atom": -1.301, "energy_above_hull_meV_per_atom": 73, "cohesive_energy_eV_per_atom": 3.28, "band_gap_eV": 2.47, "gap_is_direct": false, "least_direct_gap_eV": 2.76, "density_g_per_cm3": 4.88, "volume_Å3_per_atom": 37.14, "magnetic_order": "none", "formation_energy_with_spin_orbit_eV_per_atom": -1.25, "band_gap_with_spin_orbit_eV": 2.02, "least_direct_gap_with_spin_orbit_eV": 2.31, "dimensions_of_bonding": 3, "is_polar": false, "nearest_neighbours_Å": {"Sn–Br": 2.95, "Pb–Br": 3.01, "Ba–Br": 3.19}, "neighbours": {"Ba": "6 Br at 3.19 Å [BaBr₆ octahedron, angles 80 to 100°]", "Pb": "6 Br (2 at 3.01 and 4 at 3.04 Å) [PbBr₆ octahedron, angles 78 to 98°]", "Sn": "6 Br (4 at 2.95 and 2 at 3.00 Å) [SnBr₆ octahedron, angles 86 to 94°]", "Br1": "2 Pb at 3.04 Å and 1 Ba at 3.19 Å", "Br2": "1 Sn at 3.00 Å and 2 Pb at 3.04 Å", "Br3": "1 Sn at 2.95 Å, 1 Pb at 3.01 Å and 1 Ba at 3.19 Å"}, "lowest_mixture_of_other_formulas": [{"formula": "PbBr2", "space_group": "Pnma", "share_of_atoms": 0.5, "formation_energy_eV_per_atom": -1.055, "structure_is_from": "the Materials Project"}, {"formula": "BaBr2", "space_group": "Pnma", "share_of_atoms": 0.25, "formation_energy_eV_per_atom": -2.556, "structure_is_from": "the Materials Project"}, {"formula": "SnBr2", "space_group": "Pnma", "share_of_atoms": 0.25, "formation_energy_eV_per_atom": -0.832, "structure_is_from": "the Materials Project"}], "energy_above_that_mixture_meV_per_atom": 73}, "structure": {"cell": {"a": 6.975, "b": 9.168, "c": 6.97, "beta": 90.46}, "sites": [["Ba", "1a", 0, 0, 0], ["Pb", "2l", 0.5, 0.2579, 0.5], ["Sn", "1b", 0, 0.5, 0], ["Br", "2m", 0.2547, 0, 0.6214], ["Br", "2n", 0.2424, 0.5, 0.6472], ["Br", "4o", 0.259, 0.2675, 0.1396]], "relaxed_in": "r²SCAN+rVV10", "before_relaxation": {"source": "a calculated one from the Alexandria database", "space_group": "P2/m", "cell": {"a": 7.023, "b": 9.323, "c": 7.296, "beta": 90.33}, "sites": [["Ba", "1a", 0, 0, 0], ["Pb", "2l", 0.5, 0.2581, 0.5], ["Sn", "1b", 0, 0.5, 0], ["Br", "2m", 0.2699, 0, 0.6413], ["Br", "2n", 0.2569, 0.5, 0.6653], ["Br", "4o", 0.2433, 0.2673, 0.1595]]}}, "notes_on_the_results": {"notes": ["Through its 6 Br, Ba shares edges with 2 Sn, and corners with 8 Pb. Through its 6 Br, Pb shares edges with 2 Pb, and corners with 4 Ba and 4 Sn. Through its 6 Br, Sn shares edges with 2 Ba, and corners with 8 Pb.", "No moments survive from a start with parallel spins.", "The band gap is indirect, from the zone-boundary point k = (0, 0.5, 0) to a point near k = (0.21, 0, −0.01). The least direct gap lies at a point near k = (0.16, 0, −0.06). Here k is in the reciprocal axes of the conventional cell."], "on_the_method": {"known_error": "On compounds with a large volume per atom in our tests, it missed measured formation enthalpies by 0.06 eV per atom and volumes by 1.7% on average. Its competing phases and elements may have used any of our builds. Put on one zero, their energies agreed within 0.13 meV per atom in nine of ten, but about one magnetic run in fifty ended in another state."}}, "run_times": {"relaxation_and_ground_state": ["The learned potential PET-MAD, first guess at the structure, which DFT may not use (12 atoms): 11 s on 4 vCPUs (AMD EPYC).", "r²SCAN+rVV10 single point, 2 runs (12 atoms): 17 s (16 k-points) and 28 s (24 k-points, spin-polarised) on 4 vCPUs (Intel Xeon).", "r²SCAN+rVV10 relaxation, 2 runs (12 atoms): 11 s (24 k-points, 6 steps) and 14 s (96 k-points, 2 steps) on 16 vCPUs (Intel Xeon).", "r²SCAN+rVV10 single point with band energies, 3 runs (12 atoms, 24 k-points): from 6 s (bands at 20 k-points) to 15 s (bands at 66 k-points) on 16 vCPUs (Intel Xeon), summing to 30 s.", "r²SCAN+rVV10 single point with band energies (12 atoms, 24 k-points, bands at 10 k-points): 21 s on 4 vCPUs (Intel Xeon).", "r²SCAN+rVV10+SOC single point with band energies, 2 runs (12 atoms, 16 k-points): 12 s (bands at 14 k-points) and 24 s (with a search for the band edges over many further k-points) on 16 vCPUs (Intel Xeon).", "Together these used 29 vCPU-minutes."]}}